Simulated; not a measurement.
{"formula": "C18H18N2O", "space_group": "P-1", "property": "refractive index and optical absorption", "method": {"name": "r²SCAN+rVV10 by independent particles, moved to HSE06's gap, without excitons, local fields, phonons or spin–orbit coupling", "program": "dft", "known_error": "In our tests on three crystals of molecules or rare-gas atoms the refractive index was 6 to 9% too high, partly because their relaxed cells are denser than the measured ones."}, "notes": ["Local fields, which are strong in a molecule or a molecular ion, would lower the index most along its bonds, and can halve the birefringence, though they hardly changed a carbonate's.", "The onsets rest on HSE06's gap, which is too narrow in such crystals, and leave out excitons, which lower a real edge and so take back much of that error, or reverse it. In our two tests, that gap lay 0.3 and 0.4 eV above the measured edge of absorption.", "Coordinates of k are in the reciprocal axes of the conventional cell.", "The remaining notes are on the crystal's structure and ground state.", "In a crystal of molecules, the gap in r²SCAN+rVV10 was typically 35 to 45% narrower than by G₀W₀ in our tests."], "values": {"refractive_index_at_long_wavelengths": 1.82, "electronic_permittivity": 3.3, "refractive_index_at_589_nm": 1.89, "refractive_index_at_589_nm_by_polarisation": {"at 30° from a": 1.67, "at 42° from b": 1.95, "at 51° from b": 2.03}, "birefringence_at_long_wavelengths": 0.279, "birefringence_at_589_nm": 0.362, "abbe_number": 13, "onset_of_direct_absorption_at_1_per_μm_eV": 3.63, "onset_above_band_gap_eV": 0.26, "onset_of_direct_absorption_at_10_per_μm_eV": 3.71, "direct_absorption_at_589_nm_per_μm": 0, "efficiency_of_an_ideal_solar_cell_0.5_μm_thick_by_direct_absorption_percent": 1.0}, "structure": {"cell": {"a": 7.601, "b": 9.343, "c": 10.348, "alpha": 108.51, "beta": 91.97, "gamma": 91.7}, "sites": [["C", "2i", 0.0121, 0.1784, 0.1574], ["C", "2i", 0.0311, 0.0859, 0.239], ["C", "2i", 0.1525, 0.2734, 0.146], ["C", "2i", 0.1711, 0.7511, 0.199], ["C", "2i", 0.1813, 0.3122, 0.6084], ["C", "2i", 0.184, 0.4503, 0.7118], ["C", "2i", 0.1923, 0.0902, 0.3083], ["C", "2i", 0.2145, 0.8403, 0.343], ["C", "2i", 0.267, 0.0397, 0.5286], ["C", "2i", 0.2726, 0.1914, 0.6268], ["C", "2i", 0.2699, 0.7958, 0.4516], ["C", "2i", 0.2771, 0.4715, 0.8351], ["C", "2i", 0.2848, 0.9106, 0.9049], ["C", "2i", 0.3118, 0.2743, 0.2155], ["C", "2i", 0.3003, 0.6401, 0.454], ["C", "2i", 0.3339, 0.1821, 0.2968], ["C", "2i", 0.3672, 0.2144, 0.7513], ["C", "2i", 0.3693, 0.3524, 0.8539], ["H", "2i", 0.0775, 0.984, 0.7466], ["H", "2i", 0.0316, 0.7533, 0.1702], ["H", "2i", 0.1041, 0.2975, 0.5149], ["H", "2i", 0.1099, 0.5417, 0.6973], ["H", "2i", 0.1333, 0.344, 0.0818], ["H", "2i", 0.2458, 0.7928, 0.1291], ["H", "2i", 0.2061, 0.5572, 0.3863], ["H", "2i", 0.2551, 0.0293, 0.9519], ["H", "2i", 0.2028, 0.6338, 0.1828], ["H", "2i", 0.2748, 0.5792, 0.9153], ["H", "2i", 0.3194, 0.8908, 0.7992], ["H", "2i", 0.2884, 0.6347, 0.5571], ["H", "2i", 0.3937, 0.8822, 0.9624], ["H", "2i", 0.4206, 0.348, 0.2067], ["H", "2i", 0.4327, 0.605, 0.4222], ["H", "2i", 0.4579, 0.1792, 0.3505], ["H", "2i", 0.4388, 0.1213, 0.7649], ["H", "2i", 0.4425, 0.367, 0.9495], ["O", "2i", 0.1391, 0.8144, 0.9127], ["N", "2i", 0.2135, 0.9967, 0.3926], ["N", "2i", 0.3006, 0.9191, 0.5649]], "relaxed_in": "r²SCAN+rVV10", "starting_structure": "a measured one from the Crystallography Open Database"}, "ground_state": {"method": "r²SCAN+rVV10", "program": "dft", "energy_above_hull_meV_per_atom": 170, "magnetic_order": "none"}, "notes_on_the_results": {"notes": ["Every transition is moved up by 0.68 eV, which makes the least direct gap 3.38 eV, as in HSE06. That is also its band gap, to within 0.02 eV.", "The transition across r²SCAN+rVV10's least direct gap, at a point near k = (0.01, 0.38, 0.24), is weak: its Kane energy 2|p|²/m is 0.01 eV, as a mean over polarisations. The first transition at that point whose mean Kane energy is 1 eV or more lies 0.41 eV higher.", "Some polarisation reaches 1 per μm at 3.61 eV, and at 4.29 eV all of them do, a spread of 0.68 eV. The first polarisation lies at 51° from b and the last at 35° from c, 71° apart.", "Up to 10 eV, the mean ε₂, smoothed by 0.1 eV, has 5 peaks, of which the lowest in energy and the most prominent are 5.1 at 3.8 eV, 3.5 at 5.6 eV, 3.2 at 6.2 eV and 1.1 at 8.0 eV.", "The remaining notes are on the crystal's structure and ground state.", "Its volume ends 8% smaller than in the measured structure from which it began. The calculation leaves out thermal and zero-point expansion."]}, "run_times": {"this_property": ["HSE06 single point with band energies (78 atoms, 18 k-points, bands at 7 k-points): 76 s on 32 vCPUs (Intel Xeon).", "r²SCAN+rVV10 single point with independent-particle optics (78 atoms, 36 k-points, 283 bands, k·p interpolation between the k-points): 41 s on 16 vCPUs (AMD EPYC).", "r²SCAN+rVV10 single point with independent-particle optics (78 atoms, 36 k-points, 1 k-point for the optics, 106 empty bands): 74 s on 16 vCPUs (Intel Xeon).", "Together these used 71 vCPU-minutes."]}}